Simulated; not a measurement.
{"material": "amorphous Si₆₃B₂₅Zn₁₂ oxide", "nominal_atomic_percent": {"B": 9.07, "O": 63.7, "Si": 22.87, "Zn": 4.36}, "how_its_cells_were_made": "The learned potential PET-MAD-S 1.6 cooled 6 melts of about 100 atoms (starting temperature 4300 to 4500 K) at 120 K/ps, with its pressure corrected to DFT's, to 45% of their starting temperature, and then to 300 K in a few ps. VASP, in r²SCAN+rVV10 without spin, then relaxed each glass's atoms and volume at 0 K. Springs kept the hot anions from pairing. So fast a quench leaves more disorder than a real glass has, and the composition may really crystallise or unmix.", "cells": 6, "density": {"method": "The volume that VASP's r²SCAN+rVV10 gave after the learned potential's quench.", "known_error": "It was 4% from the measured density (root mean square) in 45 oxide glasses and dense films.", "caution": "Some of these results are doubtful; see the notes after them.", "g_per_cm3": 2.4, "notes_on_the_results": {"caution": ["In cell 4, 11% of the volume lies over 2.2 Å from any atom, where another cell of this glass has 2%. Such holes can put the density, the conductivity and the dielectric constants far under a dense film's."]}}, "thermal_conductivity": {"method": "Calculated by the harmonic theory of Allen and Feldman, in r²SCAN+rVV10 without spin, by our plane-wave PAW DFT code. That relaxed each cell's atoms again at its volume, to 0.003 eV/Å, and found its force constants by perturbation theory, at 500 eV and Γ. They were interpolated to 4×4×4 wavevectors, with the long-ranged forces of the Born charges. A mode's diffusivity sums its couplings to the others by the heat flux, and we gave that sum's delta function a Gaussian's standard deviation of 1.5 to 1.6 meV, which is four spacings of the lower half of the modes. The modes have Bose–Einstein statistics, and the structure is frozen at every temperature. Anharmonicity, the long free paths of sound waves, any electrons' heat and a film's interfaces are left out.", "known_error": "It usually reads low, and it failed its check on films. For about 55 bulk oxide glasses at room temperature, it gave a median 0.8 of the measured value, and 0.65 to 1.1 for eight in ten. About a quarter of those were measured as diffusivities, which we multiplied by our own heat capacities. For 19 oxide and nitride films the median was 0.8 too, but that range was 0.5 to 1.6, and it predicted the changes between one laboratory's films no better than assuming none. In–Zn and In–Ga–Zn oxides read 0.45 to 0.75, and no oxide of Hf or Zr could be checked. Other temperatures are nearly unchecked, and the cold values can be much lower still, as Si₃N₄'s was at 100 K.", "numerical_tests": "In tests on three to fourteen oxide cells each, other k-points, a higher cutoff or HSE06 moved the value at 300 K by under 2%. Twice the atoms moved Al₂O₃'s by 2%, and SiO₂'s by −1 ± 8%. VASP's force constants, with our own sum, agreed within 3% in two cells.", "cautions": ["Some of these results are doubtful; see the notes after them."], "at_300_k_w_per_m_k": 0.75, "its_standard_error_over_the_cells": 0.02, "by_cell_at_300_k_w_per_m_k": {"1": 0.801, "2": 0.808, "3": 0.714, "4": 0.685, "5": 0.759, "6": 0.731}, "thermal_diffusivity_at_300_k_mm2_per_s": 0.437, "by_temperature_w_per_m_k": {"100 K": 0.388, "150 K": 0.526, "200 K": 0.623, "250 K": 0.695, "300 K": 0.75, "400 K": 0.826, "500 K": 0.876, "600 K": 0.91}, "notes_on_the_results": {"cautions": ["In cell 1, some interpolated modes away from Γ are imaginary, and are left out."]}}, "minimum_thermal_conductivity": {"method": "Cahill and Pohl's formula, for comparison, with the speeds of sound from Voigt's averages of VASP's r²SCAN+rVV10 elastic constants. For those a learned potential proposed how the ions follow a strain.", "known_error": "For about 75 oxides and nitrides, the value at 300 K was a median 1.0 times the measured one, and 0.7 to 1.6 for eight in ten. Such cells' Young's moduli average about a fifth under the measured ones, so the speeds are probably a tenth low.", "longitudinal_and_transverse_speeds_km_per_s": [4.96, 2.98], "at_300_k_w_per_m_k": 0.94, "at_high_temperature_w_per_m_k": 1.0}, "thermodynamics": {"method": "Our harmonic sums over the same r²SCAN+rVV10 modes of our DFT code, at constant volume.", "known_error": "They weren't checked against measurements. They leave out anharmonicity, expansion, the glass transition and the configurational entropy.", "heat_capacity_j_per_g_k": {"100 K": 0.279, "150 K": 0.416, "200 K": 0.532, "250 K": 0.632, "300 K": 0.716, "400 K": 0.848, "500 K": 0.941, "600 K": 1.01}, "vibrational_entropy_at_300_k_j_per_k_and_mole_of_atoms": 15.1, "zero_point_energy_mev_per_atom": 107.0}, "vibrations": {"method": "Our sums over the same harmonic r²SCAN+rVV10 modes and Allen–Feldman diffusivities of our DFT code, with the cells pooled. A participation ratio is 1 where all atoms share a mode's energy equally.", "known_error": "They weren't checked against measurements. In four cells of various glasses, VASP's wavenumbers agreed within about 5 cm⁻¹ (root mean square). So small a cell describes the lowest band poorly, and overstates a localised mode's participation ratio.", "columns": ["per cent of the modes", "their mean diffusivity in mm²/s", "per cent of the conductivity at 300 K", "their mean participation ratio at Γ", "per cent of the infrared intensity at Γ, by the Born charges of every cell"], "by_wavenumber_per_cm": {"0 to 100": [8.4, 0.693, 22.4, 0.3, 0.3], "100 to 200": [12.0, 0.578, 25.9, 0.41, 0.5], "200 to 300": [10.4, 0.511, 18.4, 0.44, 0.8], "300 to 400": [11.2, 0.4, 13.9, 0.44, 3.0], "400 to 500": [10.1, 0.305, 8.4, 0.42, 7.0], "500 to 600": [6.4, 0.225, 3.3, 0.31, 3.4], "600 to 700": [6.5, 0.238, 2.8, 0.27, 3.5], "700 to 800": [5.8, 0.267, 2.3, 0.29, 3.8], "800 to 900": [4.8, 0.127, 0.7, 0.19, 4.4], "900 to 1000": [4.3, 0.068, 0.3, 0.12, 8.9], "1000 to 1100": [6.9, 0.154, 0.7, 0.16, 26.2], "1100 to 1200": [6.1, 0.229, 0.7, 0.17, 14.3], "1200 to 1300": [2.1, 0.147, 0.1, 0.08, 6.2], "1300 to 1400": [2.6, 0.162, 0.1, 0.08, 9.6], "1400 to 1500": [2.1, 0.206, 0.1, 0.06, 7.8], "1500 to 1600": [0.2, 0.105, 0.0, 0.03, 0.4]}}, "dielectric_response": {"method": "Perturbation theory in r²SCAN+rVV10 by our DFT code, on a shifted 2×2×2 mesh, with the ions' part from the harmonic modes at Γ. One soft mode can dominate that part in a cell, so these are medians over every cell.", "known_error": "These weren't themselves checked against measurements. In 356 oxide cells both constants were a median 2% above those of a method in VASP, whose static constant erred by about 25% against measured oxides. That one was 1.6 to 1.8 times too high for five of nine films with much La or Zr, and only 0.4 to 0.6 of the four highest measured constants, those of Nb₂O₅, SrTa₂O₆, LaLuO₃ and a bismuth borate.", "electronic_dielectric_constant": 2.25, "static_dielectric_constant": 4.78, "mean_born_charges_e": {"B": 2.25, "O": -1.61, "Si": 3.23, "Zn": 1.86}}, "run_times": ["r²SCAN+rVV10 relaxation, perturbation theory with a field and Allen–Feldman sums in our DFT code, 6 runs (97 to 102 atoms): 356 to 763 s each on 16 vCPUs (AMD EPYC)."]}